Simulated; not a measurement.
{"formula": "PaInBi2", "space_group": "P4/mmm", "property": "band gap", "method": {"name": "HSE06, without phonons or spin–orbit coupling", "program": "dft", "known_error": "In our tests HSE06 closed several narrow gaps, of up to 0.3 eV, and an optical one of 0.75 eV. A zero can also be false where the real crystal has a lower symmetry."}, "notes": ["The run keeps the crystal's symmetry, so it could miss a gap that needs orbitals or charges to order.", "The remaining notes are on the crystal's structure and ground state.", "Few compounds of Pa have been made, so a missing competing phase is likelier than usual.", "A partly filled 5f shell has several states in r²SCAN, and a calculation can end in one that is up to 0.1 eV per atom above the lowest, with another gap and another ranking of the magnetic orders. In our tests, r²SCAN's volumes for metals with moments on uranium, plutonium or americium ran from 6% too small to 15% too large.", "The ground state's moments on protactinium are the spins alone, without the orbital moments that spin–orbit coupling brings. The real moments on protactinium, and their order, may be quite different, and in many such metals they vanish.", "DFT can miss strong correlation in the 5f bands of protactinium, so the real states at the Fermi level may be quite different.", "r²SCAN+rVV10 can give a metal moments that are too large, or that the real one lacks, and can choose the wrong order."], "structure": {"cell": {"a": 5.109, "c": 4.152}, "sites": [["Pa", "1a", 0, 0, 0], ["In", "1c", 0.5, 0.5, 0], ["Bi", "2e", 0, 0.5, 0.5]], "relaxed_in": "r²SCAN+rVV10", "starting_structure": "a calculated one from the Open Quantum Materials Database"}, "values": {"band_gap_eV": 0.0}, "ground_state": {"method": "r²SCAN+rVV10", "program": "dft", "energy_above_hull_meV_per_atom": 23, "band_gap_eV": 0.0, "band_gap_with_spin_orbit_eV": 0.0, "magnetic_order": "antiferromagnetic"}, "run_times": {"this_property": ["HSE06 single point with band energies, 2 runs (8 atoms, 64 k-points, bands at 7 k-points, spin-polarised): 4.5 to 15 min each on 16 vCPUs (Intel Xeon).", "PBEsol+U single point, 3 runs (8 atoms, 12 k-points, spin-polarised): 10 to 17 s each on 4 vCPUs (Intel Xeon), summing to 42 s.", "PBEsol+U search for the lowest filling of the orbitals (8 atoms, 12 k-points, spin-polarised, light settings): 12 s on 4 vCPUs (Intel Xeon).", "Together these used 5.3 vCPU-hours."]}}